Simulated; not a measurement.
{"formula": "Y2Zr2O5S2", "space_group": "I4/mmm", "property": "relaxed structure and formation energy", "method": {"name": "r²SCAN", "program": "dft", "known_error": "On oxides and halides in our tests, it missed measured formation enthalpies by 0.07 eV per atom and volumes by 1% on average. Its competing phases and elements may have used any of our builds. Put on one zero, their energies agreed within 0.13 meV per atom in nine of ten, but about one magnetic run in fifty ended in another state."}, "notes": ["A learned potential took the relaxation's first steps, and DFT finished it. No distortion of lower symmetry was looked for, except any that an order of spins or orbitals brings, so the crystal may be unstable against one.", "The hull is built from a list of measured and predicted phases of these elements, in the same method. Most of those were relaxed by a learned potential and then loosely by DFT, which in a few left the potential's cell as it was.", "In our tests the cohesive energies of 22 transition metals missed by 0.4 eV per atom on average, and a compound carries its elements' errors in proportion.", "A label such as O1 counts that element's sites, in the structure's order.", "Our list of phases has no other structure of this formula, so none was compared.", "The gap in r²SCAN is typically 20 to 30% too narrow, by our tests."], "values": {"formation_energy_eV_per_atom": -3.351, "energy_above_hull_meV_per_atom": 36, "cohesive_energy_eV_per_atom": 6.96, "band_gap_eV": 2.7, "gap_is_direct": true, "least_direct_gap_eV": 2.7, "density_g_per_cm3": 4.57, "volume_Å3_per_atom": 16.66, "magnetic_order": "none", "dimensions_of_bonding": 3, "is_polar": false, "nearest_neighbours_Å": {"Zr–O": 1.96, "Y–O": 2.49, "Y–S": 2.85}, "neighbours": {"Y": "4 O at 2.49 Å and 5 S (1 at 2.85 and 4 at 2.90 Å)", "Zr": "5 O (1 at 1.96 and 4 at 2.06 Å) and 1 S at 2.99 Å [ZrO₅S octahedron, uneven bonds, angles 72 to 108°]", "O1": "2 Zr at 1.96 Å (180° apart)", "O2": "2 Zr at 2.06 Å (145° apart) and 2 Y at 2.49 Å", "S": "5 Y (1 at 2.85 and 4 at 2.90 Å) and 1 Zr at 2.99 Å"}, "shortest_distances_of_other_pairs_Å": {"Y–Zr": 3.51, "Y–Y": 3.92, "Zr–Zr": 3.92}, "lowest_mixture_of_other_formulas": [{"formula": "ZrO2", "space_group": "P2_1/c", "share_of_atoms": 0.545, "formation_energy_eV_per_atom": -3.742, "structure_is_from": "the Materials Project"}, {"formula": "Y2S3", "space_group": "Ia-3", "share_of_atoms": 0.227, "formation_energy_eV_per_atom": -2.408, "structure_is_by_analogy": true}, {"formula": "Y2O2S", "space_group": "P-3m1", "share_of_atoms": 0.227, "formation_energy_eV_per_atom": -3.516, "structure_is_from": "the Materials Project"}], "energy_above_that_mixture_meV_per_atom": 36}, "structure": {"cell": {"a": 3.922, "c": 23.821}, "sites": [["Y", "4e", 0, 0, 0.3272], ["Zr", "4e", 0, 0, 0.0824], ["O", "2a", 0, 0, 0], ["O", "8g", 0, 0.5, 0.1083], ["S", "4e", 0, 0, 0.2077]], "relaxed_in": "r²SCAN", "before_relaxation": {"source": "a calculated one from the Alexandria database", "space_group": "I4/mmm", "cell": {"a": 3.959, "c": 23.985}, "sites": [["Y", "4e", 0, 0, 0.3264], ["Zr", "4e", 0, 0, 0.0828], ["O", "2a", 0, 0, 0], ["O", "8g", 0, 0.5, 0.1091], ["S", "4e", 0, 0, 0.2083]]}}, "notes_on_the_results": {"notes": ["Through its 4 O and 5 S, Y shares faces with 4 Y and 4 Zr, edges with 4 Y, and corners with 4 Y and 1 Zr. Through its 5 O and 1 S, Zr shares faces with 4 Y, and corners with 1 Y and 5 Zr (Zr–O–Zr 145 to 180°).", "The formation energy is relative to hcp Y (ferromagnetic in r²SCAN, unlike the real metal; the moments lower that metal by about 40 meV per Y atom), ω-Zr (lower in r²SCAN than its usual form), O₂ molecules and orthorhombic S₈.", "The Y₂S₃ in the mixture lies 9 meV per atom below a measured form, which is in space group P2_1/m (COD 4030479).", "No moments survive from a start with parallel spins.", "The band gap is direct, at Γ."]}, "run_times": {"relaxation_and_ground_state": ["The learned potential PET-MAD, first guess at the structure, which DFT may not use (11 atoms): 9 s on 4 vCPUs (Intel Xeon).", "r²SCAN single point, 2 runs (11 atoms): 11 s (200 k-points) and 12 s (49 k-points, spin-polarised) on 4 vCPUs (AMD EPYC).", "r²SCAN relaxation (11 atoms, 49 k-points, 5 steps): 12 s on 4 vCPUs (AMD EPYC).", "r²SCAN single point with band energies, 2 runs (11 atoms, 49 k-points): 7 s (bands at 3 k-points) and 10 s (bands at 48 k-points) on 4 vCPUs (AMD EPYC).", "Together these used 4.1 vCPU-minutes."]}}